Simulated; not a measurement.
{"formula": "Sr2FeN2", "space_group": "P-1", "property": "Bader charges", "method": {"name": "r²SCAN, with Bader's analysis of the density", "program": "our DFT code", "known_error": "In our tests on over 100 crystals, our DFT code's and VASP's mean charges of an element differed by 0.01 e in the median, and by about 0.3 e at most, in perchlorates, where our DFT code's match a calculation with all the electrons."}, "notes": ["Sites are numbered by element in the order of the structure's list, and are given only where an element's atoms differ by 0.05 e or more.", "A range is over the atoms of one site, which the magnetic order or its distortion makes unlike.", "A Bader charge is not an oxidation state: in a salt it's usually smaller, and in an alloy it also counts how the atoms share the space.", "Our own script averages the atoms' charges, and gives any maximum of the density on a bond between two like atoms of a non-metal or metalloid to those atoms.", "The remaining notes are on the crystal's structure and ground state.", "r²SCAN can choose the wrong magnetic order, or give one to a crystal that really has none.", "r²SCAN puts the magnetic metals Cr, Fe and Co too low in energy beside many of their compounds, so this crystal's energy above the hull may be too high."], "caution": "The crystal's structure or ground state is in some doubt; see the notes after the results.", "values": {"mean_charges_e": {"Sr": 1.41, "Fe": 0.59, "N": -1.71}, "charges_of_unlike_sites_e": {"Sr1": 1.39, "Sr2": 1.41, "Sr3": 1.44, "Sr4": 1.4, "Sr5": 1.43, "Fe1": 0.18, "Fe2": {"from": 0.67, "to": 0.76}, "Fe3": 0.67, "N1": {"from": -1.75, "to": -1.67}, "N2": -1.54, "N3": -1.83, "N4": -1.67, "N5": -1.8}, "mean_basin_volumes_Å3": {"Sr": 19.1, "Fe": 17.6, "N": 18.4}}, "structure": {"cell": {"a": 6.514, "b": 8.678, "c": 8.908, "alpha": 90.18, "beta": 109.41, "gamma": 102.32}, "sites": [["Sr", "2i", 0.114, 0.6941, 0.8312], ["Sr", "2i", 0.1356, 0.7006, 0.238], ["Sr", "2i", 0.2715, 0.4366, 0.5654], ["Sr", "2i", 0.3577, 0.1356, 0.8574], ["Sr", "2i", 0.3905, 0.1544, 0.3218], ["Fe", "1a", 0, 0, 0], ["Fe", "2i", 0.0882, 0.8939, 0.5233], ["Fe", "2i", 0.3916, 0.4679, 0.0897], ["N", "2i", 0.1851, 0.7156, 0.5485], ["N", "2i", 0.2107, 0.1085, 0.5446], ["N", "2i", 0.2599, 0.9293, 0.0681], ["N", "2i", 0.294, 0.4389, 0.865], ["N", "2i", 0.3011, 0.4445, 0.2692]], "relaxed_in": "r²SCAN", "starting_structure": "a calculated one from the Materials Project"}, "ground_state": {"method": "r²SCAN", "program": "our DFT code", "energy_above_hull_meV_per_atom": 12, "magnetic_order": "ferrimagnetic", "kind_of_order_is_decided_in_this_method": false}, "notes_on_the_results": {"notes": ["The remaining notes are on the crystal's structure and ground state.", "The magnetic order is undecided, since most of the net moment is that of Fe spins, alone or in chains or layers, on which the other spins' couplings largely cancel, and no order was obtained that differs only in that these alternate.", "In its magnetic order, a distortion shifts atoms by up to 0.06 Å, which is averaged out in the structure that is given.", "Without a U, the gap in r²SCAN of a compound with moments on an open d shell can be several times too narrow."]}, "run_times": {"this_property": ["Our DFT code, r²SCAN single point with Bader charges (25 atoms, 96 k-points, spin-polarised): 5.3 min on 16 vCPUs (AMD EPYC)."]}}